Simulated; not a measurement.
{"formula": "Sr3Ga4O9", "space_group": "P-1", "property": "core-level binding energy in X-ray photoemission", "of": {"line": "Sr 3d5/2"}, "method": {"name": "HSE06 without the valence electrons' spin–orbit coupling, with a core electron taken out of one atom in a supercell of 64 atoms, and the valence electrons relaxed (ΔSCF)", "program": "dft", "known_error": "In our tests without moments, this calculation in HSE06 put 15 measured lines of elements past Ti too low by 0.4 to 2.8 eV, so only differences between one element's crystals should be set against measurements."}, "notes": ["The hole leaves the supercell charged. The DFT code adds 0.65 eV for its periodic images, with the electrons' permittivity of 3.1 to 3.2 that it gives in r²SCAN.", "Counted from the valence band's top, an energy tells as much of that top as of the atom's charge, and a spectrum that is counted from the Fermi level would lie higher.", "The sites of Sr are numbered as the structure lists them, and a value without a site is the mean over its atoms.", "The energies are the calculation's own, with no measured line to set their scale. In the supercell, the DFT code's search for a lower state of the electrons was off. Satellites, vibrations and surfaces are left out.", "The remaining notes are on the crystal's structure and ground state.", "The gap in r²SCAN is typically 20 to 30% too narrow, by our tests."], "structure": {"cell": {"a": 6.752, "b": 8.037, "c": 9.721, "alpha": 85.1, "beta": 72.56, "gamma": 74.36}, "sites": [["Sr", "2i", 0.0587, 0.0521, 0.1889], ["Sr", "2i", 0.1855, 0.5684, 0.177], ["Sr", "2i", 0.3132, 0.2148, 0.4605], ["Ga", "2i", 0.2511, 0.7496, 0.4434], ["Ga", "2i", 0.3355, 0.5515, 0.7336], ["Ga", "2i", 0.3906, 0.1709, 0.8006], ["Ga", "2i", 0.4388, 0.8055, 0.919], ["O", "2i", 0.0195, 0.8168, 0.3761], ["O", "2i", 0.206, 0.3734, 0.7632], ["O", "2i", 0.2171, 0.7409, 0.6383], ["O", "2i", 0.2425, 0.0155, 0.8984], ["O", "2i", 0.292, 0.2423, 0.2027], ["O", "2i", 0.3016, 0.6359, 0.9123], ["O", "2i", 0.377, 0.5223, 0.371], ["O", "2i", 0.4104, 0.801, 0.1143], ["O", "2i", 0.4368, 0.8973, 0.3849]], "relaxed_in": "r²SCAN", "starting_structure": "a calculated one from the Materials Project"}, "values": {"binding_energy_from_the_valence_band_top_eV": 129.43, "binding_energy_from_the_valence_band_top_by_site_eV": {"Sr1": 129.38, "Sr2": 129.4, "Sr3": 129.5}, "counted_from": "the valence band's top"}, "ground_state": {"method": "r²SCAN", "program": "dft", "energy_above_hull_meV_per_atom": 0, "magnetic_order": "none"}, "notes_on_the_results": {"notes": ["The same calculation in plain r²SCAN gives a mean of 131.52 eV. Part of that difference is the core's own, and alike in all of the element's crystals."]}, "run_times": {"this_property": ["HSE06 single point (32 atoms, 12 k-points): 48 s on 16 vCPUs (AMD EPYC).", "r²SCAN DFPT permittivity and Born charges with their ground state (32 atoms, 24 k-points, further k-points of its own for the field's response): 49 s on 16 vCPUs (AMD EPYC).", "pydefect, image-charge correction: 2 s on 4 vCPUs (Intel Xeon).", "HSE06 ΔSCF core-level binding energy from a ground state and a spin-polarised core-hole run, 3 runs (64 atoms, 6 k-points): 16 to 22 min each on 32 vCPUs (AMD EPYC), summing to 55 min.", "r²SCAN single point (32 atoms, 12 k-points): 17 s on 4 vCPUs (AMD EPYC).", "r²SCAN ΔSCF core-level binding energy from a ground state and a spin-polarised core-hole run, 3 runs (64 atoms, 6 k-points): 48 to 79 s each on 16 vCPUs (AMD EPYC), summing to 3.1 min.", "Together these used 31 vCPU-hours."]}}